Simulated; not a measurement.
{"formula": "Hf4RhAg", "space_group": "P4/mmm", "property": "optical response and colour of a metal", "method": {"name": "r²SCAN", "program": "dft", "known_error": "In our tests on 21 metals, its reflectance near 633 nm missed the measured one by 4 percentage points in the median, but by 19 to 28 in copper, TiN and AuAl₂, and in an earlier test by 38 in VN."}, "notes": ["The spectrum is that of independent particles, without local fields or spin–orbit coupling. The free electrons' damping isn't calculated, but taken as 0.1 eV. The transitions between bands are smeared by 0.1 eV, and their lifetimes, which would smooth peaks and dips, are left out.", "A reflectance is a flat surface's at normal incidence, and the colour is that of its mirror reflection in daylight. They and ε are means over polarisations. The film is free-standing and has that mean ε, and the sunlight is AM1.5G. The sphere is far smaller than the wavelength, and a value for a range is a mean over photon energy. The dip is the lowest clear local minimum from 390 to 750 nm, and its place is only rough.", "The lowest plasmon is taken as the first energy at which ε₁ rises through zero with an ε₂ under 2, or under 5 if that zero is sharp. The strongest peak of energy loss can lie far higher. Over 8 eV ε₁ often grazes zero, so the plasmon can be many eV wide, and another zero could have counted. Its energy hasn't been tested against measurement."], "structure": {"cell": {"a": 3.233, "c": 11.24}, "sites": [["Hf", "2g", 0, 0, 0.3272], ["Hf", "2h", 0.5, 0.5, 0.1471], ["Rh", "1a", 0, 0, 0], ["Ag", "1d", 0.5, 0.5, 0.5]], "relaxed_in": "r²SCAN", "starting_structure": "a calculated one, made by putting other elements into a structure from the Materials Project or the Crystallography Open Database and relaxing it with the learned potential PET-OMat"}, "values": {"unscreened_plasma_energy_of_free_electrons_eV": 3.75, "least_unscreened_plasma_energy_over_polarisations_eV": 2.37, "polarisation_of_plasmon_and_onset": "across c", "lowest_plasmon_eV": 13.27, "interband_onset_eV": null, "reflectance_percent": {"450 nm": 50, "550 nm": 56, "633 nm": 51, "650 nm": 50}, "permittivity_at_633_nm": {"ε1": 5.6, "ε2": 21}, "dip_in_reflectance": {"wavelength_nm": 670, "reflectance_percent": 49}, "interband_ε2": {"0.5 eV": 50, "0.75 eV": 54, "1 eV": 30, "1.25 eV": 25, "1.5 eV": 27, "2 eV": 21, "3 eV": 18, "5 eV": 8.7}, "colour_CIELAB": {"L*": 79, "a*": -3, "b*": 4, "C*": 5}, "sunlight_absorbed_by_an_opaque_piece_percent": 43, "daylight_through_a_10_nm_film_percent": 21, "width_of_hyperbolic_range_eV": 0.0, "absorption_of_a_small_sphere_in_water_um2_per_um3": {"400 to 700 nm": 13, "700 to 1350 nm": 5.6}, "mean_interband_ε2_from_800_to_2500_nm": 36}, "ground_state": {"method": "r²SCAN", "program": "dft", "energy_above_hull_meV_per_atom": 0, "magnetic_order": "none"}, "notes_on_the_results": {"notes": ["The free electrons' plasma energy is 3.75 eV (4.3 across c and 2.4 along c). The plasmon is given for light polarised across c, where the crystal conducts best. That polarisation's ε₁ first rises through zero at 1.18 eV, but with an ε₂ of 25 that is too damped to count as a plasmon. The lowest zero that is sharp, or has little loss, is the plasmon at 13.27 eV.", "Up to 8 eV, the mean ε₂ of the transitions between bands has a local peak of 10 at 4.7 eV. For light polarised across c, the ε₂ of the transitions between bands is already over 1 at 0.3 eV, the lowest energy that is looked at, so no onset is given. A clear window, in which it stays under 1 just above the plasmon, is looked for only where the plasmon lies under 5 eV.", "At 633 nm, by axis, ε is 8.8 + 17i across c and −0.80 + 27i along c. Depending on the polarisation, it reflects 46% across c and 59% along c, a contrast of 13 points.", "Between 0.5 and 5 eV, a small sphere of it in water absorbs with its most prominent peak at 3.98 eV, where its cross-section for each volume is 46 μm² per μm³ and ε is −2.2 + 8.9i for the polarisation that absorbs most. By 5 eV that cross-section has risen further, to 60. The sphere's plasmon needs ε₁ near −3.5 and a small ε₂.", "From 3.87 eV to 4.86 eV, ε₁ is negative for one polarisation and positive for another, and that is the widest of several such stretches. But to count as hyperbolic it has to be larger in size than ε₂ in both, and no such range is 0.05 eV wide. Within that stretch it comes nearest at 4.01 eV, where ε is −1.8 + 8.8i across c and 1.3 + 6.3i along c."]}, "run_times": {"this_property": ["r²SCAN single point with independent-particle optics (6 atoms, 484 k-points, 242-point k-mesh for the optics, 132 bands, k·p interpolation between the k-points): 65 s on 4 vCPUs (AMD EPYC)."]}}